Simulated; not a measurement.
{"series": "Hyperfine couplings: added H atoms in amorphous InGaZnO₄ (cooled at 270 K/ps)", "what_changes": "the site", "about": "These values are gathered from the members' own records, and the series may have further members that aren't given here. A pair of members is compared in the methods that have both. The methods disagree on it if two put it in opposite orders, each by more than any stated margin, and it's otherwise too close to tell if one is within that margin. Signs are counted likewise. A percentage is null where the mean size is within the margin. Agreement between methods doesn't show that they're right.", "quantities": [{"quantity": "the standard deviation of the whole ESR pattern at charge 0 (with a neutral H atom or a hole on O), in mT", "methods_and_checks": ["Plane-wave PAW DFT in VASP 6.6.1, with the potentials In_d, Ga_d_GW, Zn, O and H, at 450 eV, in a periodic amorphous cell of about 72 metal atoms, made self-consistent at the one k-point (¼, ¼, ¼). Each run begins with a rough one in PBEsol, which in a charged cell gives a BRMIX warning, as it starts from neutral atoms. Every run is a single point at a structure that r²SCAN relaxed in our DFT code, in a cell that a learned potential had quenched. A defect's structure is a minimum from a search about one site. It needn't be the lowest there, nor its charge the stable one. The cell has one defect for about 100 O, and a uniform background cancels any charge. Its O are matched to the perfect film's by the least movement, which also names any vacant site, and a distance from the defect is from the nearest of that site and its H. r²SCAN and LAK are meta-GGAs, and HSE06 is a screened hybrid. A hyperfine coupling, as ESR or ENDOR sees it, is between the cell's one unpaired electron and a nucleus, with the atoms at rest, scalar relativity and no spin–orbit coupling. It has an isotropic (Fermi contact) part and a dipolar one, and its principal values include both. The core's polarisation is included for O, and left out for the metals. The nuclear g-factors are 5.586 for ¹H, −0.758 for ¹⁷O, 1.231 for ¹¹⁵In, 1.344 for ⁶⁹Ga and 0.350 for ⁶⁷Zn, from PySCF's table. An atom's spin is that within its own sphere, so the atoms' spins add up to less than one, and H's small sphere holds only about 37% of a neutral H atom's. The spread is the share of the atoms over which the spin lies, by the participation ratio of their spins' sizes. The pattern's standard deviation is that in field of all the ESR lines together, resolved splittings included, from the couplings of all the cell's In, Ga and H, taken as those isotopes, over all directions, at a g of 2 and in a much greater field. It isn't one line's width, and where one nucleus gives most of it, ESR may see separate lines. In, Ga and Zn count as bonded to O within 2.65, 2.35 and 2.5 Å, and to H within 2.45, 2.2 and 2.25, and H to O within 1.3. Such a form is almost never the stable one, and many sites have none. Of about 2,100, 99% lay over the mean of the two neighbouring charges in HSE06, and a neutral H atom by 1.7 to 3.2 eV. In eight small radicals in r²SCAN, each element's largest principal values were on average within 3% of those of PySCF with all electrons. In another, whose spin lies in a p orbital of O, r²SCAN's isotropic part there was 50% too large, and HSE06's 4%. At a Zn with spin in its d shell, the core's term that is left out can exceed the isotropic coupling. In six defects' cells in r²SCAN, four k-points moved the largest isotropic coupling by at most 3%, though in three the gap closed, so a larger cell, which wasn't tried, might not hold the electron so. LAK's and HSE06's values are at r²SCAN's structure, and would differ at their own. No second code has repeated a film. Against the largest principal values at ten nuclei, of interstitial Zn in ZnSe, H in CaF₂, muonium in MgO and the radicals ZnH, GaO and InO, HSE06's median miss was 5%, with eight within 30%, which passes our bars of 15% and three quarters. r²SCAN's was 5%, and LAK's 6%. But the only Ga and In among them, in GaO and InO, were 46 and 68% too small in HSE06, 30 and 44% in r²SCAN, and 10 and 12% in LAK. We found no measured coupling of a vacancy, or in a film."], "members": [{"member": "cell 1, site 158", "r²SCAN": 17.8, "LAK": 18.0, "HSE06": 21.5}, {"member": "cell 1, site 88", "note": "Its form relaxes to another structure in HSE06, and ionises.", "r²SCAN": 17.9, "LAK": 18.2, "HSE06": 18.9}, {"member": "cell 2, site 133"}, {"member": "cell 2, site 146", "note": "Its form relaxes to another structure in HSE06, and ionises."}, {"member": "cell 2, site 153", "note": "Its form relaxes to another structure in HSE06, and ionises.", "r²SCAN": 13.5, "LAK": 13.6, "HSE06": 15.8}, {"member": "cell 3, site 167", "note": "Its form relaxes to another structure in HSE06.", "r²SCAN": 19.3, "LAK": 19.3, "HSE06": 20.6}, {"member": "cell 7, site 137", "note": "Its form relaxes to another structure in HSE06, and ionises.", "r²SCAN": 18.6, "LAK": 18.5, "HSE06": 19.2}, {"member": "cell 7, site 145", "note": "Its form relaxes to another structure in HSE06, and ionises."}]}, {"quantity": "¹H's isotropic coupling at an H that isn't a hydroxyl's at charge 0 (with a neutral H atom or a hole on O), in MHz", "methods_and_checks": ["Plane-wave PAW DFT in VASP 6.6.1, with the potentials In_d, Ga_d_GW, Zn, O and H, at 450 eV, in a periodic amorphous cell of about 72 metal atoms, made self-consistent at the one k-point (¼, ¼, ¼). Each run begins with a rough one in PBEsol, which in a charged cell gives a BRMIX warning, as it starts from neutral atoms. Every run is a single point at a structure that r²SCAN relaxed in our DFT code, in a cell that a learned potential had quenched. A defect's structure is a minimum from a search about one site. It needn't be the lowest there, nor its charge the stable one. The cell has one defect for about 100 O, and a uniform background cancels any charge. Its O are matched to the perfect film's by the least movement, which also names any vacant site, and a distance from the defect is from the nearest of that site and its H. r²SCAN and LAK are meta-GGAs, and HSE06 is a screened hybrid. A hyperfine coupling, as ESR or ENDOR sees it, is between the cell's one unpaired electron and a nucleus, with the atoms at rest, scalar relativity and no spin–orbit coupling. It has an isotropic (Fermi contact) part and a dipolar one, and its principal values include both. The core's polarisation is included for O, and left out for the metals. The nuclear g-factors are 5.586 for ¹H, −0.758 for ¹⁷O, 1.231 for ¹¹⁵In, 1.344 for ⁶⁹Ga and 0.350 for ⁶⁷Zn, from PySCF's table. An atom's spin is that within its own sphere, so the atoms' spins add up to less than one, and H's small sphere holds only about 37% of a neutral H atom's. The spread is the share of the atoms over which the spin lies, by the participation ratio of their spins' sizes. The pattern's standard deviation is that in field of all the ESR lines together, resolved splittings included, from the couplings of all the cell's In, Ga and H, taken as those isotopes, over all directions, at a g of 2 and in a much greater field. It isn't one line's width, and where one nucleus gives most of it, ESR may see separate lines. In, Ga and Zn count as bonded to O within 2.65, 2.35 and 2.5 Å, and to H within 2.45, 2.2 and 2.25, and H to O within 1.3. Such a form is almost never the stable one, and many sites have none. Of about 2,100, 99% lay over the mean of the two neighbouring charges in HSE06, and a neutral H atom by 1.7 to 3.2 eV. In eight small radicals in r²SCAN, each element's largest principal values were on average within 3% of those of PySCF with all electrons. In another, whose spin lies in a p orbital of O, r²SCAN's isotropic part there was 50% too large, and HSE06's 4%. At a Zn with spin in its d shell, the core's term that is left out can exceed the isotropic coupling. In six defects' cells in r²SCAN, four k-points moved the largest isotropic coupling by at most 3%, though in three the gap closed, so a larger cell, which wasn't tried, might not hold the electron so. LAK's and HSE06's values are at r²SCAN's structure, and would differ at their own. No second code has repeated a film. Against the largest principal values at ten nuclei, of interstitial Zn in ZnSe, H in CaF₂, muonium in MgO and the radicals ZnH, GaO and InO, HSE06's median miss was 5%, with eight within 30%, which passes our bars of 15% and three quarters. r²SCAN's was 5%, and LAK's 6%. But the only Ga and In among them, in GaO and InO, were 46 and 68% too small in HSE06, 30 and 44% in r²SCAN, and 10 and 12% in LAK. We found no measured coupling of a vacancy, or in a film."], "members": [{"r²SCAN": 740.0, "LAK": 725.0, "HSE06": 828.0}, {"note": "Its form relaxes to another structure in HSE06, and ionises.", "r²SCAN": 908.0, "LAK": 887.0, "HSE06": 980.0}, {"note": "Its form relaxes to another structure in HSE06, and ionises."}, {"note": "Its form relaxes to another structure in HSE06, and ionises.", "r²SCAN": 633.0, "LAK": 612.0, "HSE06": 777.0}, {"note": "Its form relaxes to another structure in HSE06.", "r²SCAN": 996.0, "LAK": 986.0, "HSE06": 1072.0}, {"note": "Its form relaxes to another structure in HSE06, and ionises.", "r²SCAN": 1005.0, "LAK": 1011.0, "HSE06": 1055.0}, {"note": "Its form relaxes to another structure in HSE06, and ionises."}]}, {"quantity": "⁶⁷Zn's isotropic coupling at the metal with the most spin at charge 0 (with a neutral H atom or a hole on O), in MHz", "methods_and_checks": ["Plane-wave PAW DFT in VASP 6.6.1, with the potentials In_d, Ga_d_GW, Zn, O and H, at 450 eV, in a periodic amorphous cell of about 72 metal atoms, made self-consistent at the one k-point (¼, ¼, ¼). Each run begins with a rough one in PBEsol, which in a charged cell gives a BRMIX warning, as it starts from neutral atoms. Every run is a single point at a structure that r²SCAN relaxed in our DFT code, in a cell that a learned potential had quenched. A defect's structure is a minimum from a search about one site. It needn't be the lowest there, nor its charge the stable one. The cell has one defect for about 100 O, and a uniform background cancels any charge. Its O are matched to the perfect film's by the least movement, which also names any vacant site, and a distance from the defect is from the nearest of that site and its H. r²SCAN and LAK are meta-GGAs, and HSE06 is a screened hybrid. A hyperfine coupling, as ESR or ENDOR sees it, is between the cell's one unpaired electron and a nucleus, with the atoms at rest, scalar relativity and no spin–orbit coupling. It has an isotropic (Fermi contact) part and a dipolar one, and its principal values include both. The core's polarisation is included for O, and left out for the metals. The nuclear g-factors are 5.586 for ¹H, −0.758 for ¹⁷O, 1.231 for ¹¹⁵In, 1.344 for ⁶⁹Ga and 0.350 for ⁶⁷Zn, from PySCF's table. An atom's spin is that within its own sphere, so the atoms' spins add up to less than one, and H's small sphere holds only about 37% of a neutral H atom's. The spread is the share of the atoms over which the spin lies, by the participation ratio of their spins' sizes. The pattern's standard deviation is that in field of all the ESR lines together, resolved splittings included, from the couplings of all the cell's In, Ga and H, taken as those isotopes, over all directions, at a g of 2 and in a much greater field. It isn't one line's width, and where one nucleus gives most of it, ESR may see separate lines. In, Ga and Zn count as bonded to O within 2.65, 2.35 and 2.5 Å, and to H within 2.45, 2.2 and 2.25, and H to O within 1.3. Such a form is almost never the stable one, and many sites have none. Of about 2,100, 99% lay over the mean of the two neighbouring charges in HSE06, and a neutral H atom by 1.7 to 3.2 eV. In eight small radicals in r²SCAN, each element's largest principal values were on average within 3% of those of PySCF with all electrons. In another, whose spin lies in a p orbital of O, r²SCAN's isotropic part there was 50% too large, and HSE06's 4%. At a Zn with spin in its d shell, the core's term that is left out can exceed the isotropic coupling. In six defects' cells in r²SCAN, four k-points moved the largest isotropic coupling by at most 3%, though in three the gap closed, so a larger cell, which wasn't tried, might not hold the electron so. LAK's and HSE06's values are at r²SCAN's structure, and would differ at their own. No second code has repeated a film. Against the largest principal values at ten nuclei, of interstitial Zn in ZnSe, H in CaF₂, muonium in MgO and the radicals ZnH, GaO and InO, HSE06's median miss was 5%, with eight within 30%, which passes our bars of 15% and three quarters. r²SCAN's was 5%, and LAK's 6%. But the only Ga and In among them, in GaO and InO, were 46 and 68% too small in HSE06, 30 and 44% in r²SCAN, and 10 and 12% in LAK. We found no measured coupling of a vacancy, or in a film."], "members": [{"member": "cell 1, site 158, Zn 58 (4 O and 1 H)", "r²SCAN": -64.0, "HSE06": -69.0}, {"member": "cell 1, site 88, Zn 49 (4 O and 1 H)", "note": "Its form relaxes to another structure in HSE06, and ionises.", "r²SCAN": -50.0, "LAK": -52.0, "HSE06": -43.0}, {"r²SCAN": -2.0, "LAK": -1.0}, {"note": "Its form relaxes to another structure in HSE06, and ionises."}, {"member": "cell 2, site 153, Zn 65 (3 O and 1 H)", "note": "Its form relaxes to another structure in HSE06, and ionises.", "r²SCAN": 1.0, "LAK": 0.0, "HSE06": 0.0}, {"member": "cell 3, site 167, Zn 67 (5 O and 1 H)", "note": "Its form relaxes to another structure in HSE06.", "r²SCAN": -50.0, "LAK": -51.0, "HSE06": -45.0}, {"member": "cell 7, site 137, Zn 54 (4 O and 1 H)", "note": "Its form relaxes to another structure in HSE06, and ionises.", "r²SCAN": -12.0, "HSE06": -8.0}, {"note": "Its form relaxes to another structure in HSE06, and ionises."}]}]}